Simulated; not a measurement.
{"formula": "LiScAgIn", "space_group": "F-43m", "property": "optical response and colour of a metal", "method": {"name": "r²SCAN", "program": "dft", "known_error": "In our tests on 21 metals, its reflectance near 633 nm missed the measured one by 4 percentage points in the median, but by 19 to 28 in copper, TiN and AuAl₂, and in an earlier test by 38 in VN."}, "notes": ["The spectrum is that of independent particles, without local fields or spin–orbit coupling. The free electrons' damping isn't calculated, but taken as 0.1 eV. The transitions between bands are smeared by 0.1 eV, and their lifetimes, which would smooth peaks and dips, are left out.", "A reflectance is a flat surface's at normal incidence, and the colour is that of its mirror reflection in daylight. They and ε are means over polarisations. The film is free-standing and has that mean ε, and the sunlight is AM1.5G. The sphere is far smaller than the wavelength, and a value for a range is a mean over photon energy. The dip is the lowest clear local minimum from 390 to 750 nm, and its place is only rough.", "r²SCAN puts the filled d bands of Ag too high, so any transitions from them begin too low, in a true metal by some tenths of an eV."], "caution": "Some of these results are doubtful; see the notes after them.", "values": {"unscreened_plasma_energy_of_free_electrons_eV": null, "lowest_plasmon_eV": null, "interband_onset_eV": 0.53, "reflectance_percent": {"450 nm": 41, "550 nm": 48, "633 nm": 49, "650 nm": 50}, "permittivity_at_633_nm": {"ε1": 7.2, "ε2": 20}, "dip_in_reflectance": {"wavelength_nm": 470, "reflectance_percent": 40}, "interband_ε2": {"0.5 eV": 0.51, "0.75 eV": 20, "1 eV": 22, "1.25 eV": 19, "1.5 eV": 22, "2 eV": 19, "3 eV": 17, "5 eV": 9.3}, "colour_CIELAB": {"L*": 74, "a*": 2, "b*": 6, "C*": 7}, "sunlight_absorbed_by_an_opaque_piece_percent": 51, "daylight_through_a_10_nm_film_percent": 26, "absorption_of_a_small_sphere_in_water_um2_per_um3": {"400 to 700 nm": 12, "700 to 1350 nm": 3.6}, "mean_interband_ε2_from_800_to_2500_nm": 18}, "structure": {"cell": {"a": 6.643}, "sites": [["Li", "4a", 0, 0, 0], ["Sc", "4c", 0.25, 0.25, 0.25], ["Ag", "4b", 0.5, 0.5, 0.5], ["In", "4d", 0.75, 0.75, 0.75]], "relaxed_in": "r²SCAN", "starting_structure": "a calculated one from the Open Quantum Materials Database"}, "ground_state": {"method": "r²SCAN", "program": "dft", "energy_above_hull_meV_per_atom": 0, "magnetic_order": "none"}, "notes_on_the_results": {"notes": ["In this method it is a semimetal, whose few free carriers depend on how the Fermi level is smeared. Their plasma energy comes out about 1.2 eV, which is too rough to count as a value, and the plasmon gets none either.", "Up to 8 eV, the mean ε₂ of the transitions between bands has 5 peaks, of which the lowest in energy and the most prominent are 24 at 0.9 eV, 23 at 1.6 eV, 20 at 3.2 eV and 24 at 3.8 eV. It first reaches 1 at 0.53 eV.", "Between 0.5 and 5 eV, a small sphere of it in water absorbs with its most prominent peak at 3.50 eV, where its cross-section for each volume is 24 μm² per μm³ and ε is 1.1 + 14i. By 5 eV that cross-section has risen further, to 49. The sphere's plasmon needs ε₁ near −3.5 and a small ε₂.", "The remaining notes are on the crystal's structure and ground state.", "The ground state's bands, in r²SCAN, touch or overlap only slightly, and that functional can close a real gap."]}, "run_times": {"this_property": ["r²SCAN single point with independent-particle optics (4 atoms, 9×9×9 k-mesh, 52 bands, k·p interpolation between the k-points): 12 s on 4 vCPUs (Intel Xeon)."]}}